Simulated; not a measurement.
{"formula": "K2Fe(SO4)F3", "space_group": "Pbcn", "property": "effective masses", "method": {"name": "r²SCAN+U without spin–orbit coupling or phonons, as the bare bands' conductivity masses, averaged over each edge's carriers at 300 K", "program": "The DFT code and BoltzTraP2 26.3.1"}, "notes": ["A carrier's mass is the harmonic mean over directions.", "The distance to the next band is the least at one k-point, among the states within 0.1 eV of the edge.", "The moments are held in their order, which a real crystal may have lost at 300 K. Another order, even of nearly the same energy, can halve or double a heavy mass.", "Values are capped at 50 mₑ. A heavier mass is only rough, and the interpolation's noise can make it far too light.", "These masses can depend strongly on the U, and with the same U two codes differed by a quarter in one of our tests. Real carriers in such a crystal may hop as small polarons, which are left out.", "Coordinates of k are in the reciprocal axes of the conventional cell.", "The remaining notes are on the crystal's structure and ground state.", "In our tests on oxides, the gap in r²SCAN with a U missed measured ones by 0.5 eV on average, and was about as often too wide as too narrow.", "r²SCAN+U can choose the wrong magnetic order, or give one to a crystal that really has none."], "caution": "Some of these results are doubtful; see the notes after them.", "values": {"electron_mass_mₑ": "over 50", "electron_masses_by_direction_mₑ": {"along c": "over 50", "along b": "over 50", "along a": "over 50"}, "electron_density_of_states_mass_mₑ": 31, "effective_density_of_conduction_states_at_300_K_per_cm3": 4.3e+21, "conduction_bottom_at": "zone-boundary point k = (0, 0.5, 0.5)", "distance_to_the_next_conduction_band_of_its_spin_eV": 0.0, "hole_mass_mₑ": 16, "hole_masses_by_direction_mₑ": {"along b": 10, "along c": 12, "along a": "over 50"}, "hole_density_of_states_mass_mₑ": 18, "effective_density_of_valence_states_at_300_K_per_cm3": 1.9e+21, "valence_top_at": "zone-boundary point k = (0.5, 0, 0.5)", "distance_to_the_next_valence_band_of_its_spin_eV": 0.0}, "structure": {"cell": {"a": 10.955, "b": 8.412, "c": 7.167}, "sites": [["K", "8d", 0.1967, 0.3284, 0.1877], ["Fe", "4a", 0, 0, 0], ["S", "4c", 0, 0.6854, 0.25], ["O", "8d", 0.0582, 0.2081, 0.6054], ["O", "8d", 0.0967, 0.4086, 0.8352], ["F", "4c", 0, 0.1027, 0.25], ["F", "8d", 0.1661, 0.0596, 0.9751]], "relaxed_in": "r²SCAN+U (U = 2.5 eV on Fe)", "starting_structure": "a calculated one from the Materials Cloud three-dimensional crystals database, as copied in the data set Massive Atomic Diversity"}, "ground_state": {"method": "r²SCAN+U", "program": "dft", "energy_above_hull_meV_per_atom": 0, "magnetic_order": "antiferromagnetic"}, "notes_on_the_results": {"notes": ["The conduction band comes within 0.02 eV of its bottom at the zone-boundary point k = (0.5, 0, 0.5) too.", "Electrons, whose edge lies at the zone-boundary point k = (0, 0.5, 0.5): 150 mₑ along c, 1400 along b and 18000 along a, with a harmonic mean of 410. Their band comes within 0.02 eV of that edge at the zone-boundary point k = (0.5, 0, 0.5), where the gap counts as direct. Their density-of-states mass, with all bands and valleys, is 31.0 mₑ. Two bands of one spin meet at the edge, to within 5 meV.", "Holes, whose edge lies at the zone-boundary point k = (0.5, 0, 0.5): 10.2 mₑ along b, 11.8 along c and over 540 along a, with a harmonic mean of 16.3. Their density-of-states mass, with all bands and valleys, is 17.7 mₑ. Two bands of one spin meet at the edge, to within 5 meV."], "on_the_method": {"known_error": "We have no test on magnets or on bands as narrow as its electrons' and holes', whose masses depend strongly on the functional and the U, and whose real carriers often hop as small polarons."}}, "run_times": {"this_property": ["r²SCAN+U single point with band energies, 8 runs (44 atoms, 72 k-points, spin-polarised): from 46 s (bands at 2 k-points) to 3.3 min (bands at 160 k-points) on 16 vCPUs (AMD EPYC), summing to 18 min.", "BoltzTraP2, band interpolation and Boltzmann transport (44 atoms, 32 bands, 193 irreducible k-points): 7 s on 4 vCPUs (AMD EPYC).", "Together these used 4.8 vCPU-hours."]}}